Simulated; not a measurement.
{"formula": "CaF2", "space_group": "Fm-3m", "property": "the elastic constants, and the bulk, shear and Young's moduli, in a hybrid", "method": {"name": "small strains in a hybrid, starting from the crystal as relaxed in PBE0", "program": "dft", "run_in": "PBE0", "as_run": ["The DFT code strained the relaxed crystal in PBE0. Its stresses are corrected for a coarse k-mesh by runs of r²SCAN."], "in_general": "The crystal is strained slightly along each independent direction, in the hybrid that relaxed it and its own magnetic order. Each cell's atoms are relaxed on a coarse k-mesh, and r²SCAN's change of stress on a fine one corrects for that, except in a magnetic or correlated insulator, or where a strain nearly closes r²SCAN's gap. The moduli are Hill's means at 0 K. The DFT code relaxes the crystal and each strained cell's atoms, and gives the stresses. Our own scripts combine them and fit the constants."}, "notes": ["The DFT code strained the relaxed crystal in PBE0. Its stresses are corrected for a coarse k-mesh by runs of r²SCAN."], "values": {"bulk_modulus_in_GPa": 84, "shear_modulus_in_GPa": 42, "Young's_modulus_in_GPa": 108}, "structure": {"cell": {"a": 5.464}, "sites": [["Ca", "4a", 0, 0, 0], ["F", "8c", 0.25, 0.25, 0.25]], "relaxed_in": "PBE0", "starting_structure": "a measured one from the Crystallography Open Database"}, "notes_on_the_results": {"notes": ["Elastic constants in GPa (atoms relaxed under strains of about 1%): C₁₁ = 165, C₁₂ = 43.2, C₄₄ = 32.7.", "A polycrystal, by Hill's mean: bulk modulus 83.9 GPa, shear modulus 42.1 GPa, Young's modulus 108 GPa, Poisson's ratio 0.28.", "Held at the hybrid's lattice and not its own, and with its atoms relaxed, r²SCAN gives a bulk modulus of 84.3 GPa and a shear modulus of 42.9 GPa."]}, "run_times": {"this_calculation": ["r²SCAN relaxation in a fixed cell for the elastic constants, 3 runs (3 atoms, 432 k-points): from 1 s (1 step) to 4 s (3 steps) on 4 vCPUs (AMD EPYC), summing to 8 s.", "PBE0 relaxation in a fixed cell for the elastic constants, 2 runs (3 atoms, 4×4×4 k-mesh, 2 steps): 4 to 5 s each on 16 vCPUs (AMD EPYC).", "r²SCAN single point for the elastic constants, 4 runs (3 atoms): from 1 s (4×4×4 k-mesh) to 1 s (432 k-points) on 4 vCPUs (AMD EPYC), summing to 4 s.", "Together these used 3.2 vCPU-minutes."]}}